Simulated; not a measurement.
{"formula": "BaGe2S5", "space_group": "Fd-3m", "property": "shifts of the vibrations at Γ with pressure", "method": {"name": "harmonic modes at Γ, from force constants by displacements in r²SCAN+rVV10, in cells with 2% less and more volume, with the shape and atoms relaxed", "program": "The DFT code, with our own scripts for the modes and their slopes", "known_error": "In our tests on 14 insulators without moments, half of 62 measured slopes, all under 10 cm⁻¹ per GPa, were met within 0.4, and nine in ten within 1.1."}, "notes": ["A Grüneisen parameter is −d ln ν/d ln V, and a slope is that times the frequency over the bulk modulus, both at zero pressure and 0 K.", "A line whose frequency is imaginary or zero is given no shift.", "Under 50 cm⁻¹ neither a Grüneisen parameter nor a slope counts as a value, since a small error in the forces can change them much.", "In our tests, two codes' Grüneisen parameters differed by up to 0.15 for lines above 170 cm⁻¹, and mostly by up to 0.4 for those from 90 to 150, and none under 90 was compared. For a line near 90 cm⁻¹ that pressure softens fast, they were −5.9 and −4.4.", "Polar modes are taken at their transverse frequencies.", "A negative frequency is an imaginary one.", "The remaining notes are on the crystal's structure and ground state.", "The gap in r²SCAN+rVV10 is typically 20 to 30% too narrow, by our tests."], "caution": "Some of these results are doubtful; see the notes after them.", "structure": {"origin_choice": 2, "cell": {"a": 14.936}, "sites": [["Ba", "16c", 0, 0, 0], ["Ge", "32e", 0.2913, 0.2913, 0.2913], ["S", "32e", 0.2083, 0.2083, 0.2083], ["S", "48f", 0.4501, 0.125, 0.125]], "relaxed_in": "r²SCAN+rVV10", "starting_structure": "a measured one from the Crystallography Open Database"}, "values": {"highest_mode_slope_cm-1_per_GPa": null, "highest_mode_gruneisen_parameter": null, "least_gruneisen_parameter_of_modes_from_50_cm-1": null, "modes": [{"frequency_cm-1": -27, "symmetry": "T2u", "allowed_in": "neither Raman nor infrared", "gruneisen_parameter": null, "slope_cm-1_per_GPa": null, "kinetic_energy_and_motion": "Ba 68%, S 22%"}, {"frequency_cm-1": 38, "symmetry": "Eu", "allowed_in": "neither Raman nor infrared", "gruneisen_parameter": null, "slope_cm-1_per_GPa": null, "kinetic_energy_and_motion": "Ba 94%"}, {"frequency_cm-1": 57, "symmetry": "T2g", "allowed_in": "Raman", "gruneisen_parameter": null, "slope_cm-1_per_GPa": null, "kinetic_energy_and_motion": "Ge 51%, S 49%; shifts Ge₄S₁₀ groups"}, {"frequency_cm-1": 57, "symmetry": "T1u", "allowed_in": "infrared", "gruneisen_parameter": null, "slope_cm-1_per_GPa": null, "kinetic_energy_and_motion": "Ba 60%, S 26%"}, {"frequency_cm-1": 62, "symmetry": "T1g", "allowed_in": "neither Raman nor infrared", "gruneisen_parameter": null, "slope_cm-1_per_GPa": null, "kinetic_energy_and_motion": "S 72%, Ge 28%; turns Ge₄S₁₀ groups"}, {"frequency_cm-1": 71, "symmetry": "T1u", "allowed_in": "infrared", "gruneisen_parameter": null, "slope_cm-1_per_GPa": null, "kinetic_energy_and_motion": "Ba 88%"}, {"frequency_cm-1": 73, "symmetry": "T2u", "allowed_in": "neither Raman nor infrared", "gruneisen_parameter": null, "slope_cm-1_per_GPa": null, "kinetic_energy_and_motion": "S 46%, Ge 29%, Ba 25%"}, {"frequency_cm-1": 95, "symmetry": "T1g", "allowed_in": "neither Raman nor infrared", "gruneisen_parameter": null, "slope_cm-1_per_GPa": null, "kinetic_energy_and_motion": "S 67%, Ge 33%; bends Ge₄S₁₀ groups"}, {"frequency_cm-1": 106, "symmetry": "Eg", "allowed_in": "Raman", "gruneisen_parameter": null, "slope_cm-1_per_GPa": null, "kinetic_energy_and_motion": "Ge 58%, S 42%; bends Ge₄S₁₀ groups"}, {"frequency_cm-1": 107, "symmetry": "A2u", "allowed_in": "neither Raman nor infrared", "gruneisen_parameter": null, "slope_cm-1_per_GPa": null, "kinetic_energy_and_motion": "Ba 94%"}, {"frequency_cm-1": 107, "symmetry": "T2u", "allowed_in": "neither Raman nor infrared", "gruneisen_parameter": null, "slope_cm-1_per_GPa": null, "kinetic_energy_and_motion": "S 75%, Ge 22%; bends Ge₄S₁₀ groups"}, {"frequency_cm-1": 108, "symmetry": "Eu", "allowed_in": "neither Raman nor infrared", "gruneisen_parameter": null, "slope_cm-1_per_GPa": null, "kinetic_energy_and_motion": "Ge 55%, S 44%; bends Ge₄S₁₀ groups"}, {"frequency_cm-1": 139, "symmetry": "T1u", "allowed_in": "infrared", "gruneisen_parameter": null, "slope_cm-1_per_GPa": null, "kinetic_energy_and_motion": "S 58%, Ge 36%; bends Ge₄S₁₀ groups"}, {"frequency_cm-1": 140, "symmetry": "T2g", "allowed_in": "Raman", "gruneisen_parameter": null, "slope_cm-1_per_GPa": null, "kinetic_energy_and_motion": "S 63%, Ge 37%; bends Ge₄S₁₀ groups"}, {"frequency_cm-1": 167, "symmetry": "T2u", "allowed_in": "neither Raman nor infrared", "gruneisen_parameter": null, "slope_cm-1_per_GPa": null, "kinetic_energy_and_motion": "S 80%, Ge 16%; bends Ge₄S₁₀ groups"}, {"frequency_cm-1": 171, "symmetry": "T1g", "allowed_in": "neither Raman nor infrared", "gruneisen_parameter": null, "slope_cm-1_per_GPa": null, "kinetic_energy_and_motion": "S 84%, Ge 16%; bends Ge₄S₁₀ groups"}, {"frequency_cm-1": 173, "symmetry": "Eu", "allowed_in": "neither Raman nor infrared", "gruneisen_parameter": null, "slope_cm-1_per_GPa": null, "kinetic_energy_and_motion": "S 95%; bends Ge₄S₁₀ groups"}, {"frequency_cm-1": 176, "symmetry": "T1u", "allowed_in": "infrared", "gruneisen_parameter": null, "slope_cm-1_per_GPa": null, "kinetic_energy_and_motion": "S 59%, Ge 36%; bends Ge₄S₁₀ groups"}, {"frequency_cm-1": 181, "symmetry": "Eg", "allowed_in": "Raman", "gruneisen_parameter": null, "slope_cm-1_per_GPa": null, "kinetic_energy_and_motion": "S 100%; bends Ge₄S₁₀ groups"}, {"frequency_cm-1": 181, "symmetry": "T2g", "allowed_in": "Raman", "gruneisen_parameter": null, "slope_cm-1_per_GPa": null, "kinetic_energy_and_motion": "S 72%, Ge 28%; bends Ge₄S₁₀ groups"}, {"frequency_cm-1": 188, "symmetry": "T1u", "allowed_in": "infrared", "gruneisen_parameter": null, "slope_cm-1_per_GPa": null, "kinetic_energy_and_motion": "S 81%; bends Ge₄S₁₀ groups"}, {"frequency_cm-1": 194, "symmetry": "T2g", "allowed_in": "Raman", "gruneisen_parameter": null, "slope_cm-1_per_GPa": null, "kinetic_energy_and_motion": "S 86%; bends Ge₄S₁₀ groups"}, {"frequency_cm-1": 201, "symmetry": "A1g", "allowed_in": "Raman", "gruneisen_parameter": null, "slope_cm-1_per_GPa": null, "kinetic_energy_and_motion": "Ge 70%, S 30%; bends Ge₄S₁₀ groups"}, {"frequency_cm-1": 214, "symmetry": "A2u", "allowed_in": "neither Raman nor infrared", "gruneisen_parameter": null, "slope_cm-1_per_GPa": null, "kinetic_energy_and_motion": "Ge 64%, S 30%; bends Ge₄S₁₀ groups"}, {"frequency_cm-1": 348, "symmetry": "T1u", "allowed_in": "infrared", "gruneisen_parameter": null, "slope_cm-1_per_GPa": null, "kinetic_energy_and_motion": "S 92%; stretches Ge–S"}, {"frequency_cm-1": 349, "symmetry": "A1g", "allowed_in": "Raman", "gruneisen_parameter": null, "slope_cm-1_per_GPa": null, "kinetic_energy_and_motion": "S 99%; stretches Ge–S symmetrically"}, {"frequency_cm-1": 349, "symmetry": "A2u", "allowed_in": "neither Raman nor infrared", "gruneisen_parameter": null, "slope_cm-1_per_GPa": null, "kinetic_energy_and_motion": "S 99%; stretches Ge–S symmetrically"}, {"frequency_cm-1": 355, "symmetry": "T2g", "allowed_in": "Raman", "gruneisen_parameter": null, "slope_cm-1_per_GPa": null, "kinetic_energy_and_motion": "S 91%; stretches Ge–S"}, {"frequency_cm-1": 366, "symmetry": "T1g", "allowed_in": "neither Raman nor infrared", "gruneisen_parameter": null, "slope_cm-1_per_GPa": null, "kinetic_energy_and_motion": "S 77%, Ge 23%; stretches Ge–S antisymmetrically"}, {"frequency_cm-1": 369, "symmetry": "T2u", "allowed_in": "neither Raman nor infrared", "gruneisen_parameter": null, "slope_cm-1_per_GPa": null, "kinetic_energy_and_motion": "S 77%, Ge 23%; stretches Ge–S antisymmetrically"}, {"frequency_cm-1": 382, "symmetry": "Eg", "allowed_in": "Raman", "gruneisen_parameter": null, "slope_cm-1_per_GPa": null, "kinetic_energy_and_motion": "S 58%, Ge 42%; stretches Ge–S"}, {"frequency_cm-1": 393, "symmetry": "T2g", "allowed_in": "Raman", "gruneisen_parameter": null, "slope_cm-1_per_GPa": null, "kinetic_energy_and_motion": "S 67%, Ge 33%; stretches Ge–S"}, {"frequency_cm-1": 396, "symmetry": "Eu", "allowed_in": "neither Raman nor infrared", "gruneisen_parameter": null, "slope_cm-1_per_GPa": null, "kinetic_energy_and_motion": "S 56%, Ge 44%; stretches Ge–S"}, {"frequency_cm-1": 398, "symmetry": "T1u", "allowed_in": "infrared", "gruneisen_parameter": null, "slope_cm-1_per_GPa": null, "kinetic_energy_and_motion": "S 66%, Ge 34%; stretches Ge–S"}, {"frequency_cm-1": 438, "symmetry": "T1u", "allowed_in": "infrared", "gruneisen_parameter": null, "slope_cm-1_per_GPa": null, "kinetic_energy_and_motion": "S 73%, Ge 27%; stretches Ge–S"}, {"frequency_cm-1": 443, "symmetry": "T2g", "allowed_in": "Raman", "gruneisen_parameter": null, "slope_cm-1_per_GPa": null, "kinetic_energy_and_motion": "S 71%, Ge 29%; stretches Ge–S"}, {"frequency_cm-1": 461, "symmetry": "A2u", "allowed_in": "neither Raman nor infrared", "gruneisen_parameter": null, "slope_cm-1_per_GPa": null, "kinetic_energy_and_motion": "S 69%, Ge 31%; stretches Ge–S"}, {"frequency_cm-1": 468, "symmetry": "A1g", "allowed_in": "Raman", "gruneisen_parameter": null, "slope_cm-1_per_GPa": null, "kinetic_energy_and_motion": "S 71%, Ge 29%; stretches Ge–S"}], "bulk_modulus_GPa": 34}, "ground_state": {"method": "r²SCAN+rVV10", "program": "dft", "energy_above_hull_meV_per_atom": 0, "magnetic_order": "none"}, "notes_on_the_results": {"notes": ["An imaginary frequency means that in r²SCAN+rVV10 the crystal would distort along that vibration. Moving the atoms along the vibration at 27i cm⁻¹ would lower the space group to I-42d, R32 or Ima2, or further, depending on how its components are combined.", "No shift counts as a value, since the structure is unstable as calculated.", "Its harmonic spectrum, by frozen waves, has a mode of 27i cm⁻¹ at Γ, so the crystal may distort at 0 K, and all of this is for the undistorted structure."]}, "run_times": {"this_property": ["r²SCAN+rVV10 relaxation in a fixed cell, 3 runs (32 atoms, 4×4×4 k-mesh): from 13 s (1 step) to 28 s (4 steps) on 16 vCPUs (AMD EPYC), summing to 64 s.", "r²SCAN+rVV10 finite-difference Γ-point phonons with their ground state, 3 runs (32 atoms, 3×3×3 k-mesh): 95 s to 1.7 min each on 16 vCPUs (AMD EPYC), summing to 4.9 min.", "Together these used 96 vCPU-minutes."]}}